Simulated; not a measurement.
{"formula": "C7H9CuIN", "space_group": "C2/c", "property": "spin–orbit splittings at the band edges", "method": {"name": "r²SCAN with spin–orbit coupling", "program": "dft", "known_error": "In our tests on 11 semiconductors with no atom heavier than tellurium, r²SCAN's split-off energies were typically 5% under the measured ones (in Carrier and Wei, arXiv:cond-mat/0403409), while its gaps are usually too narrow, and its spin splittings have had only one test against measurement (Sakano et al., arXiv:1205.3005)."}, "notes": ["The bands, and so the gap, were made self-consistent with spin–orbit coupling, with no atom moved.", "The crystal has an inversion, which with time reversal keeps every level twofold, so no band's spins are split.", "Coordinates of k are in the reciprocal axes of the conventional cell.", "The remaining notes are on the crystal's structure and ground state.", "r²SCAN binds monovalent Cu in halides too weakly against divalent Cu and the metal, by 0.3 to 0.5 eV for each Cu atom in our tests against measurement. So it makes the real CuCl, CuBr and CuI unstable, and halides with less Cu too stable.", "r²SCAN+rVV10 puts Cu's and Ag's filled d levels too high, so such a compound's gap is typically 0.6 to 1.1 eV too narrow, and can close."], "structure": {"cell": {"a": 13.51, "b": 15.188, "c": 8.094, "beta": 99.2}, "sites": [["N", "8f", 0.098, 0.1901, 0.0574], ["H", "8f", 0.1124, 0.4047, 0.3417], ["H", "8f", 0.0728, 0.3142, 0.5777], ["H", "8f", 0.0959, 0.2488, 0.2868], ["H", "8f", 0.1046, 0.1425, 0.8204], ["H", "8f", 0.0751, 0.4736, 0.1659], ["H", "8f", 0.1549, 0.4196, 0.8922], ["H", "8f", 0.2013, 0.3393, 0.6372], ["H", "8f", 0.2032, 0.4529, 0.2343], ["H", "8f", 0.1618, 0.2284, 0.6002], ["Cu", "8f", 0.0565, 0.0735, 0.1371], ["C", "8f", 0.1052, 0.2609, 0.1581], ["C", "8f", 0.1106, 0.2013, 0.8978], ["C", "8f", 0.1237, 0.3453, 0.1039], ["C", "8f", 0.1311, 0.2827, 0.8317], ["C", "8f", 0.1287, 0.423, 0.2184], ["C", "8f", 0.1377, 0.3551, 0.938], ["C", "8f", 0.1431, 0.2915, 0.652], ["I", "8f", 0.137, 0.0454, 0.4487]], "relaxed_in": "r²SCAN+rVV10", "starting_structure": "a measured one from the Crystallography Open Database"}, "values": {"r²SCAN_gap_without_the_coupling_eV": 1.54, "r²SCAN_gap_with_the_coupling_eV": 1.5, "valence_top_at": "zone-boundary point k = (0, 1, 0)", "conduction_bottom_at": "Γ", "valence_spin_splitting_meV": 0, "valence_spin_splitting_coefficient_α_eV_Å": 0, "conduction_spin_splitting_meV": 0, "conduction_spin_splitting_coefficient_α_eV_Å": 0}, "ground_state": {"method": "r²SCAN+rVV10", "program": "dft", "energy_above_hull_meV_per_atom": 143, "magnetic_order": "none"}, "notes_on_the_results": {"notes": ["Without the coupling, neither edge is a threefold level that lies clear of the other bands, so no split-off energy is given.", "The remaining notes are on the crystal's structure and ground state.", "Its volume ends 7% smaller than in the measured structure from which it began. The calculation leaves out thermal and zero-point expansion."]}, "run_times": {"this_property": ["r²SCAN single point, 2 runs (76 atoms): 9 s (12 k-points) and 20 s (48 k-points) on 16 vCPUs (AMD EPYC).", "r²SCAN single point with band energies, 2 runs (76 atoms, 12 k-points): 21 s (bands at 20 k-points) and 25 s (bands at 60 k-points) on 16 vCPUs (AMD EPYC).", "r²SCAN+SOC single point with band energies (76 atoms, 12 k-points, with a search for the band edges over many further k-points): 36 s on 16 vCPUs (AMD EPYC).", "Together these used 30 vCPU-minutes."]}}